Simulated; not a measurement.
{"formula": "HoN", "space_group": "Fm-3m", "property": "band gap", "method": {"name": "HSE06, without phonons or spin–orbit coupling", "program": "our DFT code", "known_error": "In our tests on six semiconductors with 4f electrons in the core, HSE06's gap was narrower than the measured one, mostly an edge of absorption, by 0.35 eV on average and by up to 0.6."}, "notes": ["Real 4f levels can lie within the gap, and absorb light below it.", "The remaining notes are on the crystal's structure and ground state.", "Ho is calculated as trivalent, with its 4f electrons held in the core, so their moment and levels are left out. Its PAW file is pslibrary's, regenerated with an added f projector that was set by agreement with VASP."], "structure": {"cell": {"a": 4.852}, "sites": [["Ho", "4a", 0, 0, 0], ["N", "4b", 0.5, 0.5, 0.5]], "relaxed_in": "r²SCAN", "starting_structure": "a measured one from the Crystallography Open Database"}, "values": {"band_gap_eV": 0.9, "gap_type": "indirect", "valence_top_at": "Γ", "conduction_bottom_at": "X", "least_direct_gap_eV": 1.36, "least_direct_gap_at": "X"}, "measured": ["Measured on HoN (Fm-3m): smallest direct gap 1.48 eV (film, optical spectroscopy)."], "ground_state": {"method": "r²SCAN", "program": "our DFT code", "energy_above_hull_meV_per_atom": 0, "band_gap_eV": 0.41, "magnetic_order_without_4f_moments": "none"}, "run_times": {"this_property": ["Our DFT code, HSE06 single point (2 atoms, 8×8×8 k-mesh): 5 s on 16 vCPUs (AMD EPYC)."]}}